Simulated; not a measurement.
{"formula": "Ag6Se2F", "space_group": "C2/m", "property": "relaxed structure and formation energy", "method": {"name": "r²SCAN", "program": "dft", "known_error": "On compounds other than oxides and halides in our tests, it missed measured formation enthalpies by 0.06 eV per atom and volumes by 1.6% on average. Its competing phases and elements may have used any of our builds. Put on one zero, their energies agreed within 0.13 meV per atom in nine of ten, but about one magnetic run in fifty ended in another state."}, "notes": ["A learned potential took the relaxation's first steps, and DFT finished it. No distortion of lower symmetry was looked for, except any that an order of spins or orbitals brings, so the crystal may be unstable against one.", "The hull is built from a list of measured and predicted phases of these elements, in the same method. Most of those were relaxed by a learned potential and then loosely by DFT, which in a few left the potential's cell as it was.", "In our tests the cohesive energies of 22 transition metals missed by 0.4 eV per atom on average, and a compound carries its elements' errors in proportion.", "The states at the Fermi level are averaged over about 0.1 eV.", "A label such as Ag1 counts that element's sites, in the structure's order.", "The formation energy is relative to fcc Ag, trigonal Se and F₂ molecules.", "Our list of phases has no other structure of this formula, so none was compared."], "values": {"formation_energy_eV_per_atom": -0.314, "energy_above_hull_meV_per_atom": 56, "cohesive_energy_eV_per_atom": 2.89, "band_gap_eV": 0.0, "states_at_fermi_level_per_eV_per_atom": 0.15, "unenhanced_sommerfeld_coefficient_mJ_per_K2_per_mol_of_atoms": 0.36, "density_g_per_cm3": 8.51, "volume_Å3_per_atom": 17.88, "magnetic_order": "none", "dimensions_of_bonding": 3, "is_polar": false, "nearest_neighbours_Å": {"Ag–F": 2.51, "Ag–Se": 2.73}, "neighbours": {"Ag1": "1 F at 2.62 Å, 3 Se (2 at 2.84 and 1 at 3.09 Å) and 8 Ag at 2.89 to 3.23 Å", "Ag2": "3 Se (2 at 2.81 and 1 at 2.83 Å) and 9 Ag at 2.87 to 3.23 Å", "Ag3": "2 F at 2.51 Å, 3 Se (1 at 2.73 and 2 at 2.87 Å) and 4 Ag (1 at 2.91, 1 at 3.03 and 2 at 3.12 Å)", "Se": "9 Ag at 2.73 to 3.09 Å", "F": "6 Ag (4 at 2.51 and 2 at 2.62 Å)"}, "lowest_mixture_of_other_formulas": [{"formula": "Ag2Se", "space_group": "P2_12_12_1", "share_of_atoms": 0.667, "formation_energy_eV_per_atom": -0.132, "structure_is_from": "the Materials Project"}, {"formula": "Ag2F", "space_group": "P-3m1", "share_of_atoms": 0.333, "formation_energy_eV_per_atom": -0.847, "structure_is_from": "the Materials Project"}], "energy_above_that_mixture_meV_per_atom": 56}, "structure": {"cell": {"a": 9.878, "b": 3.996, "c": 8.2, "beta": 96.25}, "sites": [["Ag", "4i", 0.0357, 0, 0.3213], ["Ag", "4i", 0.3585, 0, 0.4376], ["Ag", "4i", 0.371, 0, 0.0845], ["Se", "4i", 0.2777, 0, 0.7581], ["F", "2a", 0, 0, 0]], "relaxed_in": "r²SCAN", "before_relaxation": {"source": "a calculated one from the Alexandria database", "space_group": "C2/m", "cell": {"a": 9.766, "b": 4.082, "c": 8.375, "beta": 96.72}, "sites": [["Ag", "4i", 0.0341, 0, 0.3232], ["Ag", "4i", 0.3534, 0, 0.4379], ["Ag", "4i", 0.3688, 0, 0.0856], ["Se", "4i", 0.2797, 0, 0.7595], ["F", "2a", 0, 0, 0]]}}, "notes_on_the_results": {"notes": ["Through its 3 Se and 1 F, Ag1 shares edges with 6 Ag, and corners with 17 Ag (Ag–Se/F–Ag 58 to 180°). Through its 3 Se, Ag2 shares edges with 4 Ag, and corners with 16 Ag (Ag–Se–Ag 58 to 144°). Through its 3 Se and 2 F, Ag3 shares edges with 11 Ag, and corners with 12 Ag (Ag–Se/F–Ag 115 to 180°).", "No lower state came from starting with parallel spins."]}, "run_times": {"relaxation_and_ground_state": ["The learned potential PET-MAD, first guess at the structure, which DFT may not use (9 atoms): 11 s on 4 vCPUs (Intel Xeon).", "r²SCAN single point, 2 runs (9 atoms): 17 s (72 k-points, spin-polarised) and 17 s (225 k-points, light settings) on 4 vCPUs (Intel Xeon).", "r²SCAN single point, 2 runs (9 atoms, 225 k-points, spin-polarised, light settings): 8 to 9 s each on 16 vCPUs (AMD EPYC).", "r²SCAN relaxation, 2 runs (9 atoms): 16 s (240 k-points, 9 steps) and 22 s (588 k-points, 5 steps) on 16 vCPUs (AMD EPYC).", "r²SCAN single point with band energies (9 atoms, 288 k-points, bands at 368 k-points): 18 s on 16 vCPUs (AMD EPYC).", "Together these used 22 vCPU-minutes."]}}